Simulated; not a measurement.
{"formula": "AgPuBr6", "space_group": "C2/m", "property": "electric field gradients and quadrupole couplings", "method": {"name": "r²SCAN+rVV10", "program": "dft", "known_error": "In our tests on 74 crystals, none a known magnet or with a U, 83 quadrupole couplings lay typically 10% from the measured ones, but small ones can be far off, and in four salts with nearly degenerate d orbitals Fe's Mössbauer splittings were mostly 1.6 to 3 times too large."}, "notes": ["The gradients are for atoms at rest. Vzz is the tensor's principal value of largest size. A coupling is the size of eQVzz/h, for the isotope's tabulated quadrupole moment Q (Stone, IAEA, INDC(NDS)-0833, 2021). A site's number counts its element's sites in the structure's order.", "Spin–orbit coupling is left out, which can move the gradients at and beside Pu. In our tests it moved some heavy elements' by next to nothing, and Bi's in Bi₂Se₃ by over half.", "The gradients are those of the magnetic state, whose order, uneven filling of the orbitals or slight distortion can give a site a gradient or an asymmetry that the structure's symmetry forbids. Where it makes a site's atoms differ, the largest is given. An NQR line leaves out the hyperfine field of that order, which would split it.", "The remaining notes are on the crystal's structure and ground state.", "A partly filled 5f shell has several states in r²SCAN, and a calculation can end in one that is up to 0.1 eV per atom above the lowest, with another gap and another ranking of the magnetic orders.", "r²SCAN puts the filled 5f levels of plutonium too high and the empty ones too low, so the real gap may be much wider than r²SCAN's, as it was by 1.5 to 2 eV in our tests of three dioxides.", "The ground state's band edges weren't searched for again with spin–orbit coupling, so its gap with that may be too wide. The ground state's two gaps alone don't show whether spin–orbit coupling has inverted the bands.", "With spin–orbit coupling a gap in r²SCAN+rVV10 is usually too narrow, unless the bands are inverted, so it needn't be nearer the real one than the gap without.", "r²SCAN+rVV10 can choose the wrong magnetic order, or give one to a crystal that really has none."], "caution": "Some of these results are doubtful; see the notes after them.", "structure": {"cell": {"a": 6.837, "b": 11.505, "c": 6.872, "beta": 113.26}, "sites": [["Ag", "2a", 0, 0, 0], ["Pu", "2d", 0, 0.5, 0.5], ["Br", "4i", 0.2663, 0, 0.7362], ["Br", "8j", 0.2356, 0.1696, 0.2401]], "relaxed_in": "r²SCAN+rVV10", "starting_structure": "a calculated one from the Alexandria database"}, "values": {"sites": {"Ag": {"Vzz_1e21_V_per_m2": -4.61, "asymmetry": 0.29}, "Pu": {"Vzz_1e21_V_per_m2": null}, "Br1": {"Vzz_1e21_V_per_m2": 15.5, "asymmetry": 0.68, "Vzz_axis": "towards a neighbouring Pu", "isotope": "79Br", "quadrupole_coupling_size_MHz": 115, "highest_NQR_line_MHz": 62.0}, "Br2": {"Vzz_1e21_V_per_m2": 26.3, "asymmetry": 0.84, "Vzz_axis": "towards a neighbouring Ag", "isotope": "79Br", "quadrupole_coupling_size_MHz": 196, "highest_NQR_line_MHz": 109}}}, "ground_state": {"method": "r²SCAN+rVV10", "program": "dft", "energy_above_hull_meV_per_atom": 30, "magnetic_order": "antiferromagnetic"}, "notes_on_the_results": {"notes": ["In 10²¹ V/m², Vzz comes out as +9.37 (asymmetry 0.44) at Pu. That isn't given as a value, since the f shell may be partly filled, and this calculation can't be relied on for which of its orbitals are filled.", "By Löwdin's projections, Br1's p orbital along the axis of Vzz holds 1.68 electrons, and the two across it 1.80 each on average; Br2's p orbital along the axis of Vzz holds 1.62 electrons, and the two across it 1.80 each on average. These counts move charge from anions to cations, so they compare only between sites with like neighbours, and to about 0.03 electron. In our tests an imbalance of under 0.2 electron followed the gradient poorly.", "Where the asymmetry is near 1, Vzz's sign and axis say little.", "The remaining notes are on the crystal's structure and ground state.", "The ground state's moments on plutonium are the spins alone, without the orbital moments that spin–orbit coupling brings. The real moments on plutonium, and their order, may be quite different, or they may vanish."]}, "run_times": {"this_property": ["r²SCAN+rVV10 single point with electric field gradients (32 atoms, 48 k-points, spin-polarised): 4.2 min on 16 vCPUs (Intel Xeon).", "r²SCAN+rVV10 single point (32 atoms, 48 k-points, spin-polarised): 3.6 min on 16 vCPUs (Intel Xeon).", "Together these used 2.1 vCPU-hours."]}}